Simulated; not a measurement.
{"formula": "Nd2Ti2O5S2", "space_group": "I4/mmm", "property": "point defect", "of": {"defect": "S vacancy"}, "method": {"name": "r²SCAN supercell at one k-point, searched from several starting structures in PBEsol, corrected for its size, and set against HSE06's band edges", "program": "VASP 6.6.1, with our DFT code for the band edges and the permittivity, and pydefect 0.10.1 for the correction", "known_error": "Seven anion vacancies' levels were 0.6 eV from measured ones on average; formation energies were 0.5 eV off for Schottky and Frenkel pairs, nearly all in halides, and a like calculation of neutral oxygen vacancies was 0.8 eV off."}, "notes": ["Charges from +2 to 0 were calculated, in a supercell of 99 atoms whose images lie 11.5 Å apart. There, at one mean-value k-point, away from Γ, VASP relaxed five defect structures with PBEsol, and then, with r²SCAN, the best at each charge that the defect held. A relaxation stops, often at its first step in the second functional, once it is predicted to gain under 4 meV more in the first or 8 meV in the second, and that gain is counted. One that runs out of steps may have up to 50 meV left. The size correction (after Kumagai and Oba) uses a static permittivity of 24 to 117 by axis.", "Aligned by the mean electrostatic potential, HSE06's valence-band top lies 0.37 eV below r²SCAN's, and its conduction-band bottom 0.45 eV above r²SCAN's, whose gap is 1.20 eV with the supercell's settings. The 4f electrons of Nd are held in the core, so any band edge, level or trapping that they would bring is left out. Unless it is said below, a deep level stays put while those edges move, so its depth changes by that edge's shift.", "The remaining notes are on the crystal's structure and ground state.", "Nd is calculated as trivalent, with its 4f electrons held in the core, so their moment and levels are left out. Its PAW file is pslibrary's, regenerated with an added f projector that was set by agreement with VASP.", "The gap in r²SCAN is typically 20 to 30% too narrow, by our tests."], "caution": "Some of these results are doubtful; see the notes after them.", "values": {"host_band_gap_eV": 2.03, "stable_charges": [2, 1, 0], "further_charges_may_be_stable": true, "transition_levels": [{"charges": "+2/+1", "above_valence_band_eV": 2.02, "below_conduction_band_eV": 0.01, "kind": "shallow donor"}, {"charges": "+1/0", "above_valence_band_eV": 2.02, "below_conduction_band_eV": 0.0, "kind": "shallow donor"}], "formation_energy_with_fermi_level_at_valence_band_top_eV": {"+2": -2.01, "+1": 0.01, "0": 2.04}, "formation_energy_with_fermi_level_in_mid_gap_eV": 0.02, "growth_for_these_energies": {"favours_the_defect": "most", "chemical_potentials_from_elements_at_0_K_eV": {"S": -1.73}, "in_equilibrium_with": ["solid Nd₂S₃ from the Materials Project", "solid TiS from the Materials Project", "solid Nd₃Ti₃O₈S₂ (structure by analogy)"]}, "opposite_growth": {"chemical_potentials_from_elements_at_0_K_eV": {"S": 0.0}, "in_equilibrium_with": ["elemental S"], "adds_to_formation_energy_eV": 1.73}}, "structure": {"cell": {"a": 3.847, "c": 23.306}, "sites": [["Nd", "4e", 0, 0, 0.3349], ["Ti", "4e", 0, 0, 0.0769], ["O", "2a", 0, 0, 0], ["O", "8g", 0, 0.5, 0.0958], ["S", "4e", 0, 0, 0.2032]], "relaxed_in": "r²SCAN", "starting_structure": "a measured one from the Crystallography Open Database"}, "ground_state": {"method": "r²SCAN", "program": "our DFT code", "energy_above_hull_meV_per_atom": 0, "magnetic_order_without_4f_moments": "none"}, "notes_on_the_results": {"notes": ["The level (+2/+1) is shallow: no deeper state of its electron was found by a search that began in PBEsol, and a hydrogen-like model with a calculated band mass of 0.89 free-electron masses binds it by roughly 0.01 eV. The level (+1/0) is shallow: no deeper state of its electron was found by a search that began in PBEsol, and a hydrogen-like model with a calculated band mass of 0.89 free-electron masses binds it by under 0.01 eV.", "At a charge of +2, its 5 nearest Nd (at first 2.86 to 3.07 Å away) move about 0.1 Å outwards, its nearest Ti (at first 2.94 Å away) moves about 0.05 Å outwards, its 4 nearest O (at first 3.16 Å away) move about 0.15 Å inwards, and its 4 nearest S (at first 3.49 Å away) move about 0.15 Å inwards.", "No run was made at a negative charge, since the search stops where PBEsol shows no level of the defect's own for more electrons, so such a state isn't ruled out.", "O₂ is taken as no richer than at 1000 K and 1 bar, and all else is at 0 K. With the Fermi level less than 1.00 eV above the valence-band top its energy is below zero, so it would form until it had pushed the Fermi level back."]}, "run_times": {"this_property": ["Our DFT code, r²SCAN single point (11 atoms, 49 k-points): 8 s on 4 vCPUs (Intel Xeon).", "Our DFT code, HSE06 single point with band energies (11 atoms, 147 k-points, bands at 2 k-points): 2.1 min on 16 vCPUs (Intel Xeon).", "Our DFT code, r²SCAN single point with band energies (11 atoms, 144 k-points, bands at 4 k-points): 9 s on 4 vCPUs (Intel Xeon).", "Our DFT code, r²SCAN DFPT Γ-point phonons, permittivity and Born charges with their ground state (11 atoms, 128 k-points, 512-point k-mesh for the field's response in a reduced basis, 1,536-point k-mesh for the sum of the electric susceptibility): 11 min on 16 vCPUs (AMD EPYC).", "pydefect, finite-size charge corrections, 6 runs: 2 to 3 s each on 4 vCPUs, summing to 16 s.", "Its runs, timed or not, include those on the perfect crystal, and any on an element, but not those behind its hull of competing phases."]}}